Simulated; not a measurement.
{"series": "infrared bands: on α-cristobalite SiO₂(101) with 4.9 single silanols per nm²: first HfL₄ binds at O–H and loses L as HL; and in this step an H atom takes the grafted group's L, as HL", "what_changes": "the ligand L", "about": "These values are gathered from the members' own records, and the series may have further members that aren't given here. A pair of members is compared in the methods that have both. The methods disagree on it if two put it in opposite orders, each by more than any stated margin, and it's otherwise too close to tell if one is within that margin. Signs are counted likewise. A percentage is null where the mean size is within the margin. Agreement between methods doesn't show that they're right.", "quantities": [{"quantity": "the harmonic wavenumber of the mean O–H stretch of OH on A, after the step, in cm⁻¹", "methods_and_checks": ["Plane-wave PAW DFT on slabs in VASP 6.6.1, with each method's force constants at its own minimum, for the atoms around the named group alone. In the quantity's name, M stands for an added group's central atom, A for one of the face's own atoms other than C, N, O or a chalcogen, and Hal for a halogen. A mean is over r²SCAN+rVV10's modes of that motion, by our code's assignment, whatever their phase or intensity, so neither it nor a highest mode need be where a member's band peaks. The other methods' modes are matched to those. Anharmonicity, which these values lack, lowers a stretch of H by about 4%, or more if it's hydrogen-bonded. Against 27 measured bands of groups on oxides and nitrides, mostly as powders or films, r²SCAN+rVV10's wavenumbers (with anharmonicity for stretches of H, and otherwise harmonic) are a median 1.5% off, or 27 cm⁻¹, with 11 too high. 25 are within 6%, and the worst is 9% off. Of 24 differences of 20 cm⁻¹ or more between like bands, 19 have the right sign, and their median error is 60%. 2 more measured bands couldn't be matched with a calculated one. 1 hadn't finished, and couldn't turn the verdict. That missed our marks, which were a median of 2.5%, nine in ten within 6%, four signs in five, and differences to 50%."], "members": [{"member": "Br", "note": "Here it's the mean O–H stretch of OH on Si.", "r²SCAN+rVV10": 3817.0, "rev-vdW-DF2": 3691.0, "PBEsol": 3704.0}, {"member": "Cl", "note": "Here it's the mean O–H stretch of OH on Si.", "r²SCAN+rVV10": 3821.0, "rev-vdW-DF2": 3689.0, "PBEsol": 3711.0}, {"member": "I", "note": "Here it's the mean O–H stretch of OH on Si.", "r²SCAN+rVV10": 3817.0, "rev-vdW-DF2": 3687.0, "PBEsol": 3695.0}], "agreement": {"margin": 10.0, "all methods": {"on_each_member's_sign": {"agree": 3, "disagree": 0}, "on_each_pair's_order": {"agree": 0, "disagree": 0, "too_close_to_tell": 3}}, "rev-vdW-DF2 against r²SCAN+rVV10": {"on_each_member's_sign": {"agree": 3, "disagree": 0}, "on_each_pair's_order": {"agree": 0, "disagree": 0, "too_close_to_tell": 3}, "mean_difference": -129.0, "mean_absolute_difference_as_percent_of_the_mean_size": 3.4, "mean_absolute_difference_in_changes_between_members_as_percent_of_their_mean_size": null}, "PBEsol against r²SCAN+rVV10": {"on_each_member's_sign": {"agree": 3, "disagree": 0}, "on_each_pair's_order": {"agree": 0, "disagree": 0, "too_close_to_tell": 3}, "mean_difference": -115.0, "mean_absolute_difference_as_percent_of_the_mean_size": 3.0, "mean_absolute_difference_in_changes_between_members_as_percent_of_their_mean_size": null}}}, {"quantity": "the harmonic wavenumber of the mean O–H stretch of weakly hydrogen-bonded OH on A and M, after the step, in cm⁻¹", "methods_and_checks": ["Plane-wave PAW DFT on slabs in VASP 6.6.1, with each method's force constants at its own minimum, for the atoms around the named group alone. In the quantity's name, M stands for an added group's central atom, A for one of the face's own atoms other than C, N, O or a chalcogen, and Hal for a halogen. A mean is over r²SCAN+rVV10's modes of that motion, by our code's assignment, whatever their phase or intensity, so neither it nor a highest mode need be where a member's band peaks. The other methods' modes are matched to those. Anharmonicity, which these values lack, lowers a stretch of H by about 4%, or more if it's hydrogen-bonded. Against 27 measured bands of groups on oxides and nitrides, mostly as powders or films, r²SCAN+rVV10's wavenumbers (with anharmonicity for stretches of H, and otherwise harmonic) are a median 1.5% off, or 27 cm⁻¹, with 11 too high. 25 are within 6%, and the worst is 9% off. Of 24 differences of 20 cm⁻¹ or more between like bands, 19 have the right sign, and their median error is 60%. 2 more measured bands couldn't be matched with a calculated one. 1 hadn't finished, and couldn't turn the verdict. That missed our marks, which were a median of 2.5%, nine in ten within 6%, four signs in five, and differences to 50%."], "members": [{"member": "Br", "note": "Here it's the mean O–H stretch of weakly hydrogen-bonded OH on Hf and Si.", "r²SCAN+rVV10": 3571.0, "rev-vdW-DF2": 3420.0}, {"member": "Cl", "note": "Here it's the mean O–H stretch of weakly hydrogen-bonded OH on Hf and Si.", "r²SCAN+rVV10": 3593.0, "rev-vdW-DF2": 3431.0, "PBEsol": 3362.0}], "agreement": {"margin": 10.0, "all methods": {"on_each_member's_sign": {"agree": 2, "disagree": 0}, "on_each_pair's_order": {"agree": 1, "disagree": 0}}, "rev-vdW-DF2 against r²SCAN+rVV10": {"on_each_member's_sign": {"agree": 2, "disagree": 0}, "on_each_pair's_order": {"agree": 1, "disagree": 0}, "mean_difference": -156.0, "mean_absolute_difference_as_percent_of_the_mean_size": 4.4, "mean_absolute_difference_in_changes_between_members_as_percent_of_their_mean_size": 50.0}}}]}